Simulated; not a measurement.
{"formula": "Nd5As2O10Cl", "space_group": "C2/m", "property": "Bader charges", "method": {"name": "r²SCAN, with Bader's analysis of the density", "program": "our DFT code", "known_error": "In our tests on ten compounds of lanthanides with 4f in the core, our DFT code's charge on the lanthanide was 0.03 to 0.08 e higher than VASP's, and no other element's differed by more."}, "notes": ["Sites are numbered by element in the order of the structure's list, and are given only where an element's atoms differ by 0.05 e or more.", "A Bader charge is not an oxidation state: in a salt it's usually smaller, and in an alloy it also counts how the atoms share the space.", "Our own script averages the atoms' charges, and gives any maximum of the density on a bond between two like atoms of a non-metal or metalloid to those atoms.", "The remaining notes are on the crystal's structure and ground state.", "Nd is calculated as trivalent, with its 4f electrons held in the core, so their moment and levels are left out. Its PAW file is pslibrary's, regenerated with an added f projector that was set by agreement with VASP.", "The gap in r²SCAN is usually too narrow, but the 4f levels that are left out, above all Pr's and Tb's, can really lie inside a wide gap, and make the real one narrower still."], "values": {"mean_charges_e": {"Nd": 2.22, "As": 1.72, "O": -1.37, "Cl": -0.82}, "charges_of_unlike_sites_e": {"O1": -1.34, "O2": -1.4, "O3": -1.36}, "mean_basin_volumes_Å3": {"Nd": 17.1, "As": 14.7, "O": 14.4, "Cl": 28.9}}, "structure": {"cell": {"a": 12.483, "b": 5.695, "c": 9.069, "beta": 116.65}, "sites": [["Nd", "2a", 0, 0, 0], ["Nd", "4i", 0.2525, 0, 0.8703], ["Nd", "4i", 0.5015, 0, 0.2936], ["As", "4i", 0.2159, 0, 0.3911], ["O", "4i", 0.3587, 0, 0.3962], ["O", "8j", 0.1199, 0.2536, 0.9153], ["O", "8j", 0.1424, 0.2333, 0.2474], ["Cl", "2c", 0, 0, 0.5]], "relaxed_in": "r²SCAN", "starting_structure": "a calculated one from the Materials Project"}, "ground_state": {"method": "r²SCAN", "program": "our DFT code", "energy_above_hull_meV_per_atom": 0, "magnetic_order_without_4f_moments": "none"}, "run_times": {"this_property": ["Our DFT code, r²SCAN single point with Bader charges (18 atoms, 160 k-points): 16 s on 16 vCPUs (AMD EPYC)."]}}